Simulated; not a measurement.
{"formula": "Tl3La2AcS6", "space_group": "C2/m", "property": "electric field gradients and quadrupole couplings", "method": {"name": "r²SCAN+rVV10", "program": "dft", "known_error": "In our tests on 74 crystals, 83 quadrupole couplings of various elements lay typically 10% from the measured ones, and within 25% four times in five, though small ones can be far off."}, "notes": ["The gradients are for atoms at rest. Vzz is the tensor's principal value of largest size. A coupling is the size of eQVzz/h, for the isotope's tabulated quadrupole moment Q (Stone, IAEA, INDC(NDS)-0833, 2021). A site's number counts its element's sites in the structure's order.", "Spin–orbit coupling is left out, which can move the gradients at and beside Tl. In our tests it moved some heavy elements' by next to nothing, and Bi's in Bi₂Se₃ by over half.", "We haven't compared a gradient at Tl1, Tl2 and Ac with measurement, so the known error doesn't cover it.", "The remaining notes are on the crystal's structure and ground state.", "The gap in r²SCAN+rVV10 is typically 20 to 30% too narrow, by our tests."], "structure": {"cell": {"a": 7.461, "b": 12.917, "c": 7.754, "beta": 108.69}, "sites": [["Tl", "2a", 0, 0, 0], ["Tl", "4g", 0, 0.3335, 0], ["La", "4h", 0, 0.1666, 0.5], ["Ac", "2d", 0, 0.5, 0.5], ["S", "4i", 0.2282, 0, 0.709], ["S", "8j", 0.2411, 0.3293, 0.7113]], "relaxed_in": "r²SCAN+rVV10", "starting_structure": "a calculated one from the Alexandria database"}, "values": {"sites": {"Tl1": {"Vzz_1e21_V_per_m2": -5.51, "asymmetry": 0.2}, "Tl2": {"Vzz_1e21_V_per_m2": -5.02, "asymmetry": 0.22}, "La": {"Vzz_1e21_V_per_m2": 5.22, "asymmetry": 0.07, "Vzz_axis": "at 59° to its shortest bond (to S)", "isotope": "139La", "quadrupole_coupling_size_MHz": 26.0, "highest_NQR_line_MHz": 5.57}, "Ac": {"Vzz_1e21_V_per_m2": 15.7, "asymmetry": 0.11}, "S1": {"Vzz_1e21_V_per_m2": 1.01, "asymmetry": 0.05, "isotope": "33S", "quadrupole_coupling_size_MHz": 1.7, "highest_NQR_line_MHz": 0.85}, "S2": {"Vzz_1e21_V_per_m2": 1.08, "asymmetry": 0.04, "isotope": "33S", "quadrupole_coupling_size_MHz": 1.81, "highest_NQR_line_MHz": 0.905}}}, "ground_state": {"method": "r²SCAN+rVV10", "program": "dft", "energy_above_hull_meV_per_atom": 22, "magnetic_order": "none"}, "run_times": {"this_property": ["r²SCAN+rVV10 single point with electric field gradients (12 atoms, 5×5×5 k-mesh): 13 s on 16 vCPUs (Intel Xeon)."]}}